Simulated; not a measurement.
{"material": "amorphous Al₅₄Ba₂₅Si₁₆Sr₅ oxide", "nominal_atomic_percent": {"Al": 22.22, "Ba": 10.29, "O": 58.85, "Si": 6.58, "Sr": 2.06}, "how_its_cells_were_made": "The learned potential PET-MAD-S 1.6 cooled 6 melts of about 99 atoms (starting temperature 3300 to 4200 K) at 73 to 93 K/ps, with its pressure corrected to DFT's, to 45% of their starting temperature, and then to 300 K in a few ps. VASP, in r²SCAN+rVV10 without spin, then relaxed each glass's atoms and volume at 0 K. Springs kept the hot anions from pairing. So fast a quench leaves more disorder than a real glass has, and the composition may really crystallise or unmix.", "cells": 6, "density": {"method": "The volume that VASP's r²SCAN+rVV10 gave after the learned potential's quench.", "known_error": "It was 4% from the measured density (root mean square) in 45 oxide glasses and dense films.", "g_per_cm3": 3.73}, "thermal_conductivity": {"method": "Calculated by the harmonic theory of Allen and Feldman, in r²SCAN+rVV10 without spin, by our plane-wave PAW DFT code. That relaxed each cell's atoms again at its volume, to 0.003 eV/Å, and found its force constants by perturbation theory, at 500 eV and Γ. They were interpolated to 4×4×4 wavevectors, with the long-ranged forces of the Born charges. A mode's diffusivity sums its couplings to the others by the heat flux, and we gave that sum's delta function a Gaussian's standard deviation of 1.2 to 1.3 meV, which is four spacings of the lower half of the modes. The modes have Bose–Einstein statistics, and the structure is frozen at every temperature. Anharmonicity, the long free paths of sound waves, any electrons' heat and a film's interfaces are left out.", "known_error": "It usually reads low, and it failed its check on films. For about 55 bulk oxide glasses at room temperature, it gave a median 0.8 of the measured value, and 0.65 to 1.1 for eight in ten. About a quarter of those were measured as diffusivities, which we multiplied by our own heat capacities. For 19 oxide and nitride films the median was 0.8 too, but that range was 0.5 to 1.6, and it predicted the changes between one laboratory's films no better than assuming none. In–Zn and In–Ga–Zn oxides read 0.45 to 0.75, and no oxide of Hf or Zr could be checked. Other temperatures are nearly unchecked, and the cold values can be much lower still, as Si₃N₄'s was at 100 K.", "numerical_tests": "In tests on three to fourteen oxide cells each, other k-points, a higher cutoff or HSE06 moved the value at 300 K by under 2%. Twice the atoms moved Al₂O₃'s by 2%, and SiO₂'s by −1 ± 8%. VASP's force constants, with our own sum, agreed within 3% in two cells.", "at_300_k_w_per_m_k": 0.688, "its_standard_error_over_the_cells": 0.02, "by_cell_at_300_k_w_per_m_k": {"1": 0.71, "2": 0.73, "3": 0.689, "4": 0.714, "5": 0.648, "6": 0.634}, "thermal_diffusivity_at_300_k_mm2_per_s": 0.355, "by_temperature_w_per_m_k": {"100 K": 0.349, "150 K": 0.481, "200 K": 0.574, "250 K": 0.64, "300 K": 0.688, "400 K": 0.749, "500 K": 0.785, "600 K": 0.807}}, "minimum_thermal_conductivity": {"method": "Cahill and Pohl's formula, for comparison, with the speeds of sound from Voigt's averages of VASP's r²SCAN+rVV10 elastic constants. For those a learned potential proposed how the ions follow a strain.", "known_error": "For about 75 oxides and nitrides, the value at 300 K was a median 1.0 times the measured one, and 0.7 to 1.6 for eight in ten. Such cells' Young's moduli average about a fifth under the measured ones, so the speeds are probably a tenth low.", "longitudinal_and_transverse_speeds_km_per_s": [5.09, 2.74], "at_300_k_w_per_m_k": 0.88, "at_high_temperature_w_per_m_k": 0.98}, "thermodynamics": {"method": "Our harmonic sums over the same r²SCAN+rVV10 modes of our DFT code, at constant volume.", "known_error": "They weren't checked against measurements. They leave out anharmonicity, expansion, the glass transition and the configurational entropy.", "heat_capacity_j_per_g_k": {"100 K": 0.22, "150 K": 0.319, "200 K": 0.401, "250 K": 0.466, "300 K": 0.519, "400 K": 0.592, "500 K": 0.638, "600 K": 0.668}, "vibrational_entropy_at_300_k_j_per_k_and_mole_of_atoms": 18.7, "zero_point_energy_mev_per_atom": 81.3}, "vibrations": {"method": "Our sums over the same harmonic r²SCAN+rVV10 modes and Allen–Feldman diffusivities of our DFT code, with the cells pooled. A participation ratio is 1 where all atoms share a mode's energy equally.", "known_error": "They weren't checked against measurements. In four cells of various glasses, VASP's wavenumbers agreed within about 5 cm⁻¹ (root mean square). So small a cell describes the lowest band poorly, and overstates a localised mode's participation ratio.", "columns": ["per cent of the modes", "their mean diffusivity in mm²/s", "per cent of the conductivity at 300 K", "their mean participation ratio at Γ", "per cent of the infrared intensity at Γ, by the Born charges of every cell"], "by_wavenumber_per_cm": {"0 to 100": [11.1, 0.478, 21.5, 0.14, 1.6], "100 to 200": [15.3, 0.41, 24.5, 0.39, 4.8], "200 to 300": [13.7, 0.394, 19.5, 0.44, 4.3], "300 to 400": [12.9, 0.39, 16.4, 0.41, 8.8], "400 to 500": [10.0, 0.281, 8.0, 0.39, 8.2], "500 to 600": [6.7, 0.215, 3.4, 0.32, 6.2], "600 to 700": [8.3, 0.201, 3.2, 0.26, 13.1], "700 to 800": [6.6, 0.145, 1.5, 0.17, 15.4], "800 to 900": [6.5, 0.141, 1.1, 0.14, 16.8], "900 to 1000": [5.6, 0.14, 0.7, 0.11, 12.3], "1000 to 1100": [2.7, 0.103, 0.2, 0.06, 6.4], "1100 to 1200": [0.5, 0.065, 0.0, 0.03, 1.9], "1200 to 1300": [0.1, 0.053, 0.0, 0.02, 0.2]}}, "dielectric_response": {"method": "Perturbation theory in r²SCAN+rVV10 by our DFT code, on a shifted 2×2×2 mesh, with the ions' part from the harmonic modes at Γ. One soft mode can dominate that part in a cell, so these are medians over every cell.", "known_error": "These weren't themselves checked against measurements. In 356 oxide cells both constants were a median 2% above those of a method in VASP, whose static constant erred by about 25% against measured oxides. That one was 1.6 to 1.8 times too high for five of nine films with much La or Zr, and only 0.4 to 0.6 of the four highest measured constants, those of Nb₂O₅, SrTa₂O₆, LaLuO₃ and a bismuth borate.", "electronic_dielectric_constant": 2.8, "static_dielectric_constant": 10.2, "mean_born_charges_e": {"Al": 2.57, "Ba": 2.61, "O": -1.84, "Si": 3.05, "Sr": 2.43}}, "run_times": ["r²SCAN+rVV10 relaxation, perturbation theory with a field and Allen–Feldman sums in our DFT code, 6 runs (97 to 100 atoms): 422 to 724 s each on 16 vCPUs (AMD EPYC)."]}